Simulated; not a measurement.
{"formula": "Sr4Pd5As5", "space_group": "Cmcm", "property": "relaxed structure and formation energy", "method": {"name": "r²SCAN", "program": "dft", "known_error": "On compounds other than oxides and halides in our tests, it missed measured formation enthalpies by 0.06 eV per atom and volumes by 1.6% on average. Its competing phases and elements may have used any of our builds. Put on one zero, their energies agreed within 0.13 meV per atom in nine of ten, but about one magnetic run in fifty ended in another state."}, "notes": ["A learned potential took the relaxation's first steps, and DFT finished it. No distortion of lower symmetry was looked for, except any that an order of spins or orbitals brings, so the crystal may be unstable against one.", "The hull is built from a list of measured and predicted phases of these elements, in the same method. Most of those were relaxed by a learned potential and then loosely by DFT, which in a few left the potential's cell as it was.", "In our tests the cohesive energies of 22 transition metals missed by 0.4 eV per atom on average, and a compound carries its elements' errors in proportion.", "The states at the Fermi level are averaged over about 0.1 eV.", "A label such as Sr1 counts that element's sites, in the structure's order.", "The formation energy is relative to fcc Sr (ferromagnetic in r²SCAN, unlike the real metal; the moments lower that metal by about 8 meV per Sr atom), fcc Pd (ferromagnetic in r²SCAN, unlike the real metal; the moments lower that metal by about 10 meV per Pd atom) and black As (not its usual form).", "Our list of phases has no other structure of this formula, so none was compared."], "structure": {"cell": {"a": 4.339, "b": 32.673, "c": 8.737}, "sites": [["Sr", "8f", 0, 0.1935, -0.0018], ["Sr", "8f", 0, 0.4216, 0.0016], ["Pd", "4a", 0, 0, 0], ["Pd", "4c", 0, 0.1195, 0.25], ["Pd", "4c", 0, 0.2677, 0.25], ["Pd", "4c", 0, 0.5, 0.25], ["Pd", "4c", 0, 0.8809, 0.25], ["As", "4c", 0, 0.0438, 0.25], ["As", "4c", 0, 0.3445, 0.25], ["As", "4c", 0, 0.654, 0.25], ["As", "4c", 0, 0.7314, 0.25], ["As", "4c", 0, 0.9566, 0.25]], "relaxed_in": "r²SCAN", "before_relaxation": {"source": "a guess, made by putting other elements into another crystal's structure, and relaxing or resizing it with learned potentials", "space_group": "Cmcm", "cell": {"a": 4.31, "b": 33.01, "c": 8.692}, "sites": [["Sr", "8f", 0, 0.1934, 0.0013], ["Sr", "8f", 0, 0.4211, 0.0011], ["Pd", "4a", 0, 0, 0], ["Pd", "4c", 0, 0.1186, 0.25], ["Pd", "4c", 0, 0.2689, 0.25], ["Pd", "4c", 0, 0.5002, 0.25], ["Pd", "4c", 0, 0.8812, 0.25], ["As", "4c", 0, 0.044, 0.25], ["As", "4c", 0, 0.3441, 0.25], ["As", "4c", 0, 0.6543, 0.25], ["As", "4c", 0, 0.732, 0.25], ["As", "4c", 0, 0.9559, 0.25]]}}, "values": {"formation_energy_eV_per_atom": -1.011, "energy_above_hull_meV_per_atom": 0, "cohesive_energy_eV_per_atom": 4.01, "band_gap_eV": 0.0, "states_at_fermi_level_per_eV_per_atom": 0.35, "unenhanced_sommerfeld_coefficient_mJ_per_K2_per_mol_of_atoms": 0.82, "density_g_per_cm3": 6.74, "volume_Å3_per_atom": 22.12, "magnetic_order": "none", "dimensions_of_bonding": 3, "is_polar": false, "nearest_neighbours_Å": {"Pd–As": 2.44, "Sr–Pd": 3.26, "Sr–As": 3.28}, "neighbours": {"Sr1": "5 Pd at 3.26 to 3.32 Å and 7 As at 3.28 to 3.35 Å", "Sr2": "6 As at 3.28 to 3.33 Å and 8 Pd at 3.34 to 3.38 Å [SrAs₆ trigonal prism]", "Pd1 and Pd4": "4 As at 2.59 to 2.61 Å, 4 Pd at 3.08 Å and 4 Sr at 3.36 to 3.38 Å", "Pd2": "3 As (2 at 2.44 and 1 at 2.48 Å) and 2 Sr at 3.27 Å [PdAs₃ trigonal plane]", "Pd3 and Pd5": "3 As at 2.47 to 2.51 Å and 6 Sr at 3.26 to 3.34 Å [PdAs₃ trigonal plane]", "As1 and As5": "5 Pd at 2.47 to 2.61 Å, 1 As at 2.85 Å and 4 Sr at 3.28 to 3.29 Å", "As2": "3 Pd (2 at 2.47 and 1 at 2.51 Å) and 6 Sr (4 at 3.31 and 2 at 3.33 Å)", "As3 and As4": "2 Pd at 2.44 to 2.47 Å, 1 As at 2.53 Å and 6 Sr at 3.28 to 3.35 Å"}, "lowest_mixture_of_other_formulas": [{"formula": "Sr3Pd4As4", "space_group": "Pmmm", "share_of_atoms": 0.786, "formation_energy_eV_per_atom": -0.991, "structure_is_from": "OQMD"}, {"formula": "SrPdAs", "space_group": "I4_1md", "share_of_atoms": 0.214, "formation_energy_eV_per_atom": -1.082, "structure_is_from": "OQMD"}], "energy_above_that_mixture_meV_per_atom": -1}, "notes_on_the_results": {"notes": ["Through its 7 As, Sr1 shares faces with 4 Sr, edges with 6 Sr and 5 Pd, and corners with 10 Sr and 6 Pd. Through its 6 As, Sr2 shares faces with 2 Sr, edges with 4 Sr and 8 Pd, and corners with 8 Sr (Sr–As–Sr 135 to 140°) and 9 Pd. Through its 3 to 4 As, each Pd shares edges with 4 to 6 Sr and 0 to 6 Pd, and corners with 4 to 8 Sr and 4 to 8 Pd (Pd–As–Pd 119 to 125°).", "The relaxed crystal is itself among the listed phases, one built by analogy with a form of Sr₄Pd₅P₅.", "No lower state came from starting with parallel spins."]}, "run_times": {"relaxation_and_ground_state": ["The learned potential PET-MAD, first guess at the structure, which DFT may not use (28 atoms): 14 s on 4 vCPUs (AMD EPYC).", "r²SCAN single point, 5 runs (28 atoms): from 16 s (60 k-points, light settings) to 63 s (60 k-points, spin-polarised, light settings) on 16 vCPUs, summing to 3.2 min.", "r²SCAN relaxation (28 atoms, 80 k-points, 5 steps): 46 s on 16 vCPUs (Intel Xeon).", "r²SCAN single point with band energies (28 atoms, 80 k-points, bands at 102 k-points): 96 s on 16 vCPUs (Intel Xeon).", "Together these used 90 vCPU-minutes."]}}